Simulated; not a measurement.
{"formula": "Ba4SnSb", "space_group": "I4_1/amd", "property": "Mössbauer parameters", "of": {"nucleus": "119Sn"}, "method": {"name": "r²SCAN", "program": "dft", "known_error": "In our tests its isomer shifts missed 27 measured ones by 0.12 mm/s on average, and its splittings were typically a quarter off, and too large for tin(II)."}, "notes": ["The parameters are for atoms at rest. Velocities are for the γ ray of 23.87 keV. The splitting has the sign of eQVzz, for the excited level's tabulated quadrupole moment Q of −132 mb (Stone, IAEA, INDC(NDS)-0833, 2021).", "The hyperfine field rests on the calculated magnetic order, leaves out its orbital and dipolar parts, and isn't given as a value. At Sb in Pd₂MnSb it was 15% too large (Phys. Rev. C 13, OSTI 7362589).", "The isomer shift is against CaSnO₃ or SnO₂, from the density at the nucleus by a straight line that is fitted to the measured shifts of 27 sites. How well it ranks similar crystals hasn't been tested.", "Spin–orbit coupling is left out, which can move the gradients at and beside Sn and Sb. In our tests it moved some heavy elements' by next to nothing, and Bi's in Bi₂Se₃ by over half.", "The gradients are those of the magnetic state, whose order, uneven filling of the orbitals or slight distortion can give a site a gradient or an asymmetry that the structure's symmetry forbids."], "caution": "Some of these results are doubtful; see the notes after them.", "values": {"sites": {"Sn": {"isomer_shift_mm_per_s": 1.88, "quadrupole_splitting_mm_per_s": -0.02, "contact_hyperfine_field_T": null}}}, "structure": {"origin_choice": 2, "cell": {"a": 8.329, "c": 16.69}, "sites": [["Ba", "16f", 0.2478, 0, 1], ["Sn", "4a", 0, 0.75, 0.125], ["Sb", "4b", 0, 0.25, 0.375]], "relaxed_in": "r²SCAN", "starting_structure": "a calculated one from the Alexandria database"}, "ground_state": {"method": "r²SCAN", "program": "dft", "energy_above_hull_meV_per_atom": 25, "magnetic_order": "ferromagnetic"}, "notes_on_the_results": {"notes": ["At Sn, a coarser mesh of k-points changes the quadrupole splitting by 0.01 mm/s.", "So its gradient, in 10²¹ V/m², isn't given as a value: Vzz = +0.27 along c and η = 0.", "At Sn the calculation gives a contact hyperfine field of +2.0 T, counted as positive along the crystal's net spin moment.", "By Löwdin's projections, Sn's valence shell holds 1.39 s and 3.35 p electrons, of which the p orbital along the axis of Vzz holds 1.11 electrons, and the two across it 1.12 each on average. These counts move charge from anions to cations, so they compare only between sites with like neighbours, and to about 0.03 electron. In our tests an imbalance of under 0.2 electron followed the gradient poorly. In a few test crystals an s electron was worth about +3.6 mm/s of shift, and a p electron −0.4.", "The remaining notes are on the crystal's structure and ground state.", "DFT often gives a metal weak moments that the real one lacks, so this one's may not be real."]}, "run_times": {"this_property": ["r²SCAN single point with electric field gradients, 2 runs (12 atoms, spin-polarised): 31 s (147 k-points) and 70 s (392 k-points) on 16 vCPUs (AMD EPYC).", "r²SCAN single point (12 atoms, 147 k-points, spin-polarised): 21 s on 16 vCPUs (AMD EPYC).", "Together these used 33 vCPU-minutes."]}}